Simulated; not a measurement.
{"formula": "Ra2Sr2Sb2O", "space_group": "I4/mmm", "property": "relaxed structure and formation energy", "method": {"name": "r²SCAN+rVV10", "program": "dft", "known_error": "On compounds with a large volume per atom in our tests, it missed measured formation enthalpies by 0.06 eV per atom and volumes by 1.7% on average."}, "notes": ["A learned potential took the relaxation's first steps, and DFT finished it. No distortion of lower symmetry was looked for, except any that an order of spins or orbitals brings, so the crystal may be unstable against one.", "The values with spin–orbit coupling rest on a further run, with no atom moved. All the others leave it out.", "The hull is built from a list of measured and predicted phases of these elements, in the same method. Most of those were relaxed by a learned potential and then loosely by DFT, which in a few left the potential's cell as it was.", "The formation energy is relative to bcc Ra, fcc Sr (ferromagnetic in r²SCAN+rVV10, unlike the real metal; the moments lower that metal by about 8 meV per Sr atom), rhombohedral Sb and O₂ molecules.", "Our list of phases has no other structure of this formula, so none was compared.", "Nearly all the compounds of Ra from which the hull is built are copies of like elements' compounds, so a missing competing phase is likelier than usual.", "Radium has no stable isotope, so this crystal is radioactive.", "Without spin–orbit coupling, a narrow gap in r²SCAN+rVV10 of a compound of Sb, Te, Hg or Tl can be too wide as well as too narrow.", "With spin–orbit coupling a gap in r²SCAN+rVV10 is usually too narrow, so it needn't be nearer the real one than the gap without."], "values": {"formation_energy_eV_per_atom": -1.809, "energy_above_hull_meV_per_atom": 0, "cohesive_energy_eV_per_atom": 4.05, "band_gap_eV": 0.85, "gap_is_direct": true, "least_direct_gap_eV": 0.85, "density_g_per_cm3": 6.15, "volume_Å3_per_atom": 34.19, "magnetic_order": "none", "formation_energy_with_spin_orbit_eV_per_atom": -1.812, "band_gap_with_spin_orbit_eV": 0.6, "least_direct_gap_with_spin_orbit_eV": 0.6, "dimensions_of_bonding": 3, "is_polar": false, "nearest_neighbours_Å": {"Sr–O": 2.56, "Ra–O": 3.06, "Sr–Sb": 3.48}, "neighbours": {"Ra": "1 O at 3.06 Å and 5 Sb (4 at 3.69 and 1 at 3.71 Å)", "Sr": "2 O at 2.56 Å (180° apart) and 4 Sb at 3.48 Å", "Sb": "4 Sr at 3.48 Å and 5 Ra (4 at 3.69 and 1 at 3.71 Å)", "O": "4 Sr at 2.56 Å and 2 Ra at 3.06 Å [OSr₄Ra₂ octahedron]"}, "shortest_distances_of_other_pairs_Å": {"Sr–Sr": 3.62, "Ra–Sr": 3.99}, "lowest_mixture_of_other_formulas": [{"formula": "Sr4Sb2O", "space_group": "I4/mmm", "share_of_atoms": 0.5, "formation_energy_eV_per_atom": -1.845, "structure_is_from": "the Materials Project"}, {"formula": "Ra4Sb2O", "space_group": "I4mm", "share_of_atoms": 0.5, "formation_energy_eV_per_atom": -1.644, "structure_is_by_analogy": true}], "energy_above_that_mixture_meV_per_atom": -65}, "structure": {"cell": {"a": 5.118, "c": 18.27}, "sites": [["Ra", "4e", 0, 0, 0.1677], ["Sr", "4c", 0, 0.5, 0], ["Sb", "4e", 0, 0, 0.3711], ["O", "2a", 0, 0, 0]], "relaxed_in": "r²SCAN+rVV10", "before_relaxation": {"source": "a guess, made by putting other elements into another crystal's structure, with its cell estimated from like compounds, by learned potentials and a fit to DFT's volumes", "space_group": "I4/mmm", "cell": {"a": 5.147, "c": 18.316}, "sites": [["Ra", "4e", 0, 0, 0.1665], ["Sr", "4c", 0, 0.5, 0], ["Sb", "4e", 0, 0, 0.3731], ["O", "2a", 0, 0, 0]]}}, "notes_on_the_results": {"notes": ["The relaxed crystal is itself among the listed phases, one built by analogy with a form of Ba₂Sr₂Sb₂O.", "No moments survive from a start with parallel spins.", "The band gap is direct, at the zone-boundary point k = (0, 0, 1). Here k is in the reciprocal axes of the conventional cell."]}, "run_times": {"relaxation_and_ground_state": ["The learned potential PET-MAD, first guess at the structure, which DFT may not use (7 atoms): 13 s on 4 vCPUs (AMD EPYC).", "r²SCAN+rVV10 single point, 3 runs (7 atoms): from 23 s (75 k-points) to 59 s (75 k-points, spin-polarised) on 4 vCPUs (Intel Xeon), summing to 1.8 min.", "r²SCAN+rVV10 relaxation (7 atoms, 72 k-points, 5 steps): 1.9 min on 4 vCPUs (Intel Xeon).", "r²SCAN+rVV10 single point with band energies, 2 runs (7 atoms, 100 k-points): 28 s (bands at 3 k-points) and 37 s (bands at 60 k-points) on 4 vCPUs (Intel Xeon).", "r²SCAN+rVV10+SOC single point with band energies, 2 runs (7 atoms, 75 k-points): 38 s (bands at 7 k-points) and 72 s (with a search for the band edges over many further k-points) on 16 vCPUs (Intel Xeon).", "Together these used 49 vCPU-minutes."]}}